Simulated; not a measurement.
{"formula": "La3Ge4", "space_group": "Cmcm", "property": "Bader charges", "method": {"name": "r²SCAN, with Bader's analysis of the density", "program": "our DFT code", "known_error": "In our tests on over 100 crystals, our DFT code's and VASP's mean charges of an element differed by 0.01 e in the median, and by about 0.3 e at most, in perchlorates, where our DFT code's match a calculation with all the electrons."}, "notes": ["Sites are numbered by element in the order of the structure's list, and are given only where an element's atoms differ by 0.05 e or more.", "A Bader charge is not an oxidation state: in a salt it's usually smaller, and in an alloy it also counts how the atoms share the space.", "Our own script averages the atoms' charges, and gives any maximum of the density on a bond between two like atoms of a non-metal or metalloid to those atoms.", "Electrons between the atoms, as in an electride, count as an atom's unless the density has a maximum there."], "values": {"mean_charges_e": {"La": 1.4, "Ge": -1.05}, "charges_of_unlike_sites_e": {"Ge1": -0.75, "Ge2": -1.18, "Ge3": -1.14}, "mean_basin_volumes_Å3": {"La": 24.1, "Ge": 27.2}}, "structure": {"cell": {"a": 4.377, "b": 11.198, "c": 14.78}, "sites": [["La", "4c", 0, 0.0337, 0.25], ["La", "8f", 0, 0.325, 0.0957], ["Ge", "4a", 0, 0, 0], ["Ge", "4c", 0, 0.7542, 0.25], ["Ge", "8f", 0, 0.3867, 0.61]], "relaxed_in": "r²SCAN", "starting_structure": "a calculated one from the Open Quantum Materials Database"}, "ground_state": {"method": "r²SCAN", "program": "our DFT code", "energy_above_hull_meV_per_atom": 29, "magnetic_order": "none"}, "run_times": {"this_property": ["Our DFT code, r²SCAN single point with Bader charges (14 atoms, 288 k-points): 21 s on 16 vCPUs (AMD EPYC)."]}}